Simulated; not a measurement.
{"formula": "C9H4BrN3S2", "space_group": "P2_1/c", "property": "orbital make-up of the electronic states", "method": {"name": "r²SCAN+rVV10, with Löwdin's projections of the states", "program": "our DFT code", "known_error": "In our tests on 61 crystals, our DFT code and VASP agreed within 0.05 eV on a centre and 1 point on a share nine times in ten, but another choice of orbitals often changes a share by 10 to 60% of itself, and typically moves a centre by 0.1 eV, or by 0.3 for an early metal's d and 0.7 for a metal's p."}, "notes": ["Our DFT code projects the states on free atoms' orbitals, made orthogonal by Löwdin's method, and our own script averages over energy, so counts and shares are approximate.", "A shell's centre is the mean energy of the middle 80% of its filled states, over all its element's atoms, and its marks are the means around their 10% and 90% points. Its count includes its share of the bonds, so a formally empty shell has one too.", "What a shell has below the lowest energy that is counted, as in the 2s bands of N, O and F, is left out, so its count can be short.", "Energies are from the valence-band top, and states are counted down to −12 eV. A shell may have gaps between its marks, so its centre is a mean and needn't be a level. Weight in a distant band can pull a mark far out, and the centre too.", "The shares of the highest filled and the lowest empty state are means over any states that are degenerate with them. Those within 0.3 eV can differ, since a flatter band nearby can outweigh that state.", "The rest of the states lies in shells that aren't named, such as most elements' outer s, or in no orbital, as between the atoms.", "These states are calculated without spin–orbit coupling, which would split Br 4p."], "caution": "The crystal's structure or ground state is in some doubt; see the notes after the results.", "values": {"filled_shells": {"C 2p": {"electrons_per_atom": 2.6, "centre_eV": -5.28, "lower_mark_eV": -9.6, "upper_mark_eV": -1.1}, "H 1s": {"electrons_per_atom": 0.7, "centre_eV": -6.38, "lower_mark_eV": -9.5, "upper_mark_eV": -4.1}, "N 2p": {"electrons_per_atom": 3.5, "centre_eV": -4.11, "lower_mark_eV": -8.8, "upper_mark_eV": -1.4}, "S 3p": {"electrons_per_atom": 3.4, "centre_eV": -4.06, "lower_mark_eV": -8.2, "upper_mark_eV": -1.2}, "Br 4p": {"electrons_per_atom": 5.0, "centre_eV": -2.86, "lower_mark_eV": -6.0, "upper_mark_eV": -1.3}}, "shares_within_0.3_eV_of_the_valence_band_top_percent": {"C 2p": 73, "N 2p": 12, "Br 4p": 11, "S 3p": 3, "the rest": 1}, "shares_within_0.3_eV_of_the_conduction_band_bottom_percent": {"N 2p": 35, "C 2p": 34, "S 3p": 25, "Br 4p": 1, "the rest": 4}, "shares_of_the_highest_filled_state_percent": {"C 2p": 77, "Br 4p": 11, "N 2p": 9, "S 3p": 2, "the rest": 1}, "shares_of_the_lowest_empty_state_percent": {"N 2p": 34, "C 2p": 34, "S 3p": 26, "Br 4p": 2, "the rest": 4}}, "structure": {"cell": {"a": 4.546, "b": 20.613, "c": 10.368, "beta": 90.7}, "sites": [["C", "4e", 0.0014, 0.0225, 0.2879], ["C", "4e", 0.0636, 0.5849, 0.6916], ["C", "4e", 0.0792, 0.0227, 0.8076], ["C", "4e", 0.2118, 0.0044, 0.377], ["C", "4e", 0.244, 0.2478, 0.6199], ["C", "4e", 0.2765, 0.5994, 0.7903], ["C", "4e", 0.3787, 0.2369, 0.2353], ["C", "4e", 0.432, 0.7137, 0.7197], ["C", "4e", 0.4275, 0.6606, 0.8009], ["H", "4e", 0.0892, 0.2233, 0.0646], ["H", "4e", 0.2855, 0.0376, 0.4518], ["H", "4e", 0.3064, 0.7159, 0.6306], ["H", "4e", 0.3378, 0.1921, 0.2861], ["N", "4e", 0.0283, 0.1225, 0.9065], ["N", "4e", 0.2769, 0.0151, 0.9033], ["N", "4e", 0.3416, 0.5545, 0.878], ["S", "4e", 0.2728, 0.0817, 0.9856], ["S", "4e", 0.3442, 0.1729, 0.5663], ["Br", "4e", 0.1732, 0.6053, 0.2113]], "relaxed_in": "r²SCAN+rVV10", "starting_structure": "a measured one from the Crystallography Open Database"}, "ground_state": {"method": "r²SCAN+rVV10", "program": "our DFT code", "energy_above_hull_meV_per_atom": 338, "magnetic_order": "none"}, "notes_on_the_results": {"notes": ["The remaining notes are on the crystal's structure and ground state.", "Its volume ends 6% smaller than in the measured structure from which it began. The calculation leaves out thermal and zero-point expansion.", "In our tests on crystals of molecules, so narrow a gap in r²SCAN+rVV10 was typically 25 to 40% narrower than HSE06's, which may itself be too narrow."]}, "run_times": {"this_property": ["Our DFT code, r²SCAN+rVV10 single point with density of states (76 atoms, 54 k-points, 216-point k-mesh for the density of states): 7.4 min on 16 vCPUs (Intel Xeon)."]}}